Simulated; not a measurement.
{"formula": "Cs3Ho3US8", "space_group": "R-3m", "property": "effective masses", "method": {"name": "r²SCAN+rVV10 without spin–orbit coupling or phonons, as the bare bands' conductivity masses, averaged over each edge's carriers at 300 K", "program": "Our DFT code and BoltzTraP2 26.3.1"}, "notes": ["A carrier's mass is the harmonic mean over directions.", "The distance to the next band is the least at one k-point, among the states within 0.1 eV of the edge.", "The masses are averaged over magnetic domains.", "Real 4f levels, which are left out, can lie within the gap, and then take the place of a band edge.", "The moments are held in their order, which a real crystal may have lost at 300 K. Another order, even of nearly the same energy, can halve or double a heavy mass.", "Values are capped at 50 mₑ. A heavier mass is only rough, and the interpolation's noise can make it far too light.", "In reality an actinide's 5f bands are much changed by spin–orbit coupling and by correlation, which are left out, so the figures for any edge that is made of them are only a rough guide.", "The remaining notes are on the crystal's structure and ground state.", "Ho is calculated as trivalent, with its 4f electrons held in the core, so their moment and levels are left out. Its PAW file is pslibrary's, regenerated with an added f projector that was set by agreement with VASP.", "A partly filled 5f shell has several states in r²SCAN, and a calculation can end in one that is up to 0.1 eV per atom above the lowest, with another gap and another ranking of the magnetic orders.", "The ground state's moments on uranium are the spins alone, without the orbital moments that spin–orbit coupling brings. The real moments on uranium, and their order, may be quite different, or they may vanish.", "r²SCAN puts the filled 5f levels of uranium too high and the empty ones too low, so the real gap may be much wider than r²SCAN's.", "r²SCAN+rVV10 can choose the wrong magnetic order, or give one to a crystal that really has none."], "caution": "Some of these results are doubtful; see the notes after them.", "structure": {"cell": {"a": 8.003, "c": 24.397}, "sites": [["Cs", "9d", 0.5, 0, 0.5], ["Ho", "9e", 0.5, 0, 0], ["U", "3a", 0, 0, 0], ["S", "6c", 0, 0, 0.2736], ["S", "18h", 0.1658, 0.8342, 0.06]], "relaxed_in": "r²SCAN+rVV10", "starting_structure": "a calculated one from the Alexandria database"}, "values": {"electron_mass_mₑ": 4.7, "electron_masses_by_direction_mₑ": {"in the ab plane": 3.2, "along c": "over 50"}, "electron_density_of_states_mass_mₑ": 6.4, "effective_density_of_conduction_states_at_300_K_per_cm3": 4e+20, "distance_to_the_next_conduction_band_of_its_spin_eV": 0.03, "hole_mass_mₑ": 15, "hole_masses_by_direction_mₑ": {"in the ab plane": 10, "along c": "over 50"}, "hole_density_of_states_mass_mₑ": 7.5, "effective_density_of_valence_states_at_300_K_per_cm3": 5.2e+20, "distance_to_the_next_valence_band_of_its_spin_eV": 0.06}, "ground_state": {"method": "r²SCAN+rVV10", "program": "our DFT code", "energy_above_hull_meV_per_atom": 0, "magnetic_order_without_4f_moments": "antiferromagnetic"}, "notes_on_the_results": {"notes": ["Electrons: 3.18 mₑ in the ab plane and 150 along c, with a harmonic mean of 4.72. Their density-of-states mass, with all bands and valleys, is 6.38 mₑ. At the edge's own wavevector, the next band of its spin lies 0.08 eV higher. Among the states within 0.1 eV of the edge, that vertical distance falls to about 0.03 eV.", "Holes: 10.2 mₑ in the ab plane and 250 along c, with a harmonic mean of 15.0. Their density-of-states mass, with all bands and valleys, is 7.54 mₑ. At the edge's own wavevector, the next band of its spin lies 0.18 eV lower. Among the states within 0.1 eV of the edge, that vertical distance falls to about 0.06 eV.", "HSE06 puts a band edge in another valley, so the masses may differ from these.", "The gap of these bands, 0.81 eV, is well under HSE06's, 2.62, so their edges may be other states than the real ones, or have other shapes.", "The magnetic cell is twice as large as the crystal's primitive cell. That folds the bands, so the next band can be the same one, brought from another wavevector.", "The remaining notes are on the crystal's structure and ground state.", "A further run in VASP shows that spin–orbit coupling may open, close or invert a gap in the ground state."], "on_the_method": {"known_error": "We have no test on magnets or on bands as narrow as its electrons' and holes', whose masses depend strongly on the functional, and whose real carriers often hop as small polarons."}}, "run_times": {"this_property": ["Our DFT code, r²SCAN+rVV10 single point with band energies, 5 runs (30 atoms, 48 k-points, spin-polarised): from 90 s (bands at 22 k-points) to 6.3 min (bands at 320 k-points) on 16 vCPUs (Intel Xeon), summing to 18 min.", "BoltzTraP2, band interpolation and Boltzmann transport (30 atoms, 10 bands, 189 irreducible k-points): 3 s on 4 vCPUs (AMD EPYC).", "Together these used 4.8 vCPU-hours."]}}